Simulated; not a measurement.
{"series": "The ions of RhH₃₋ₙClₙ, in the gas", "what_changes": "the number of H ligands that Cl replaces, n", "about": "These values are gathered from the members' own records, and the series may have further members that aren't given here. A pair of members is compared in the methods that have both. The methods disagree on it if two put it in opposite orders, each by more than any stated margin, and it's otherwise too close to tell if one is within that margin. Signs are counted likewise. A percentage is null where the mean size is within the margin. Agreement between methods doesn't show that they're right.", "quantities": [{"quantity": "the vertical ionisation energy, in eV", "methods_and_checks": ["Single points in PySCF, in a triple-zeta basis with diffuse functions (quadruple zeta for CCSD(T)), on ωB97X-D3(BJ) structures, with a shared spin–orbit shift and, unless the value is vertical, zero-point energy. A member may never have been made. The check that follows covers only the members that are marked as within it. On 24 measured vertical ionisation energies of transition metals' compounds (d⁰ and d¹⁰ halides and oxides, metallocenes and two carbonyls), ωB97M-V is off by a mean of 0.22 eV (2.3%), which passes the limit of 5% that was set beforehand, as do its trends."], "members": [{"member": "RhH3", "ωB97M-V": 9.34, "PBE0-D3(BJ)": 9.34, "r²SCAN-D4": 9.39, "B2GP-PLYP-D3(BJ)": 9.44, "CCSD(T)": 9.44}, {"member": "RhH2Cl", "note": "One start of RhH2Cl rearranged or fell apart, and ended 0.2 eV lower in the search's def2-SVP. The values are for the intact form.", "ωB97M-V": 9.56, "PBE0-D3(BJ)": 9.41, "r²SCAN-D4": 9.28, "B2GP-PLYP-D3(BJ)": 9.51, "CCSD(T)": 9.49}, {"member": "RhHCl2", "note": "The methods disagree on the spin of RhHCl2: the singlet is lower in B2GP-PLYP-D3(BJ), by up to 0.03 eV. The relaxed RhHCl2 is taken as the triplet in every method.", "ωB97M-V": 10.15, "PBE0-D3(BJ)": 9.82, "r²SCAN-D4": 9.59, "B2GP-PLYP-D3(BJ)": 9.72, "CCSD(T)": 9.94}, {"member": "RhCl3", "note": "The methods disagree on the spin of RhCl3: the triplet is lower in PBE0-D3(BJ) and r²SCAN-D4, by up to 0.24 eV. The relaxed RhCl3 is taken as the singlet in every method. The methods disagree on the spin of RhCl3: the quintet is lower in r²SCAN-D4, by up to 0.02 eV. The relaxed RhCl3 is taken as the singlet in every method. Its own record has more doubts.", "ωB97M-V": 10.26, "PBE0-D3(BJ)": 9.96, "r²SCAN-D4": 9.66, "B2GP-PLYP-D3(BJ)": 10.32, "CCSD(T)": 10.03}], "agreement": {"margin": 0.05, "all methods": {"on_each_member's_sign": {"agree": 4, "disagree": 0}, "on_each_pair's_order": {"agree": 5, "disagree": 1}}, "PBE0-D3(BJ) against ωB97M-V": {"on_each_member's_sign": {"agree": 4, "disagree": 0}, "on_each_pair's_order": {"agree": 6, "disagree": 0}, "mean_difference": -0.195, "mean_absolute_difference_as_percent_of_the_mean_size": 2.0, "mean_absolute_difference_in_changes_between_members_as_percent_of_their_mean_size": 34.0}, "r²SCAN-D4 against ωB97M-V": {"on_each_member's_sign": {"agree": 4, "disagree": 0}, "on_each_pair's_order": {"agree": 5, "disagree": 1}, "mean_difference": -0.348, "mean_absolute_difference_as_percent_of_the_mean_size": 3.8, "mean_absolute_difference_in_changes_between_members_as_percent_of_their_mean_size": 66.6}, "B2GP-PLYP-D3(BJ) against ωB97M-V": {"on_each_member's_sign": {"agree": 4, "disagree": 0}, "on_each_pair's_order": {"agree": 6, "disagree": 0}, "mean_difference": -0.08, "mean_absolute_difference_as_percent_of_the_mean_size": 1.6, "mean_absolute_difference_in_changes_between_members_as_percent_of_their_mean_size": 50.7}, "CCSD(T) against ωB97M-V": {"on_each_member's_sign": {"agree": 4, "disagree": 0}, "on_each_pair's_order": {"agree": 5, "disagree": 0, "too_close_to_tell": 1}, "mean_difference": -0.103, "mean_absolute_difference_as_percent_of_the_mean_size": 1.6, "mean_absolute_difference_in_changes_between_members_as_percent_of_their_mean_size": 33.7}}}, {"quantity": "the adiabatic ionisation energy, in eV", "methods_and_checks": ["Single points in PySCF, in a triple-zeta basis with diffuse functions (quadruple zeta for CCSD(T)), on ωB97X-D3(BJ) structures, with a shared spin–orbit shift and, unless the value is vertical, zero-point energy. A member may never have been made. Each ion has the lowest form that any start reached. Other isomers weren't searched for, and may lie lower. The check that follows covers only the members that are marked as within it. On 23 measured adiabatic ionisation energies of transition metals' compounds (small oxides, carbonyls, Cp compounds and three monofluorides), ωB97M-V is off by a mean of 0.22 eV (2.9%), which passes the limit of 5% that was set beforehand, as do its trends."], "members": [{"member": "RhH3", "note": "RhH3⁺ has 1 new H–H contact at a bonding distance (0.85 Å). So this value isn't comparable with an intact ion's.", "ωB97M-V": 8.38, "PBE0-D3(BJ)": 8.48, "r²SCAN-D4": 8.72, "B2GP-PLYP-D3(BJ)": 8.6, "CCSD(T)": 8.6}, {"member": "RhH2Cl", "note": "RhH2Cl⁺ has 1 new H–H contact at a bonding distance (0.89 Å). So this value isn't comparable with an intact ion's. The methods disagree on the spin of RhH2Cl⁺: the quartet is lower in B2GP-PLYP-D3(BJ), by up to 0.05 eV. The relaxed RhH2Cl⁺ is taken as the doublet in every method. One start of RhH2Cl rearranged or fell apart, and ended 0.2 eV lower in the search's def2-SVP. The values are for the intact form. Its own record has more doubts.", "ωB97M-V": 9.19, "PBE0-D3(BJ)": 9.16, "r²SCAN-D4": 9.24, "B2GP-PLYP-D3(BJ)": 9.38, "CCSD(T)": 9.33}, {"member": "RhHCl2", "note": "RhHCl2⁺ has 1 stretched or broken Rh–H bond (3.02 Å) and 1 new Cl–H contact at a bonding distance (1.29 Å). So this value isn't comparable with an intact ion's. The methods disagree on the spin of RhHCl2: the singlet is lower in B2GP-PLYP-D3(BJ), by up to 0.03 eV. The relaxed RhHCl2 is taken as the triplet in every method.", "ωB97M-V": 8.77, "PBE0-D3(BJ)": 8.87, "r²SCAN-D4": 9.17, "B2GP-PLYP-D3(BJ)": 8.88, "CCSD(T)": 8.95}, {"member": "RhCl3", "note": "The methods disagree on the spin of RhCl3: the triplet is lower in PBE0-D3(BJ) and r²SCAN-D4, by up to 0.24 eV. The relaxed RhCl3 is taken as the singlet in every method. The methods disagree on the spin of RhCl3: the quintet is lower in r²SCAN-D4, by up to 0.02 eV. The relaxed RhCl3 is taken as the singlet in every method. Its own record has more doubts.", "ωB97M-V": 10.31, "PBE0-D3(BJ)": 9.81, "r²SCAN-D4": 9.42, "B2GP-PLYP-D3(BJ)": 9.77, "CCSD(T)": 10.01}], "agreement": {"margin": 0.05, "all methods": {"on_each_member's_sign": {"agree": 4, "disagree": 0}, "on_each_pair's_order": {"agree": 6, "disagree": 0}}, "PBE0-D3(BJ) against ωB97M-V": {"on_each_member's_sign": {"agree": 4, "disagree": 0}, "on_each_pair's_order": {"agree": 6, "disagree": 0}, "mean_difference": -0.0825, "mean_absolute_difference_as_percent_of_the_mean_size": 2.0, "mean_absolute_difference_in_changes_between_members_as_percent_of_their_mean_size": 31.1}, "r²SCAN-D4 against ωB97M-V": {"on_each_member's_sign": {"agree": 4, "disagree": 0}, "on_each_pair's_order": {"agree": 6, "disagree": 0}, "mean_difference": -0.025, "mean_absolute_difference_as_percent_of_the_mean_size": 4.6, "mean_absolute_difference_in_changes_between_members_as_percent_of_their_mean_size": 67.0}, "B2GP-PLYP-D3(BJ) against ωB97M-V": {"on_each_member's_sign": {"agree": 4, "disagree": 0}, "on_each_pair's_order": {"agree": 6, "disagree": 0}, "mean_difference": -0.005, "mean_absolute_difference_as_percent_of_the_mean_size": 2.9, "mean_absolute_difference_in_changes_between_members_as_percent_of_their_mean_size": 38.0}, "CCSD(T) against ωB97M-V": {"on_each_member's_sign": {"agree": 4, "disagree": 0}, "on_each_pair's_order": {"agree": 6, "disagree": 0}, "mean_difference": 0.06, "mean_absolute_difference_as_percent_of_the_mean_size": 2.3, "mean_absolute_difference_in_changes_between_members_as_percent_of_their_mean_size": 25.8}}}, {"quantity": "the adiabatic electron affinity, in eV", "methods_and_checks": ["Single points in PySCF, in a triple-zeta basis with diffuse functions (quadruple zeta for CCSD(T)), on ωB97X-D3(BJ) structures, with a shared spin–orbit shift and, unless the value is vertical, zero-point energy. A member may never have been made. Each ion has the lowest form that any start reached. Other isomers weren't searched for, and may lie lower. The check that follows covers only the members that are marked as within it. On 36 measured adiabatic electron affinities of transition metals' compounds (mostly oxides and carbonyls, with only two halides), ωB97M-V is off by a mean of 0.20 eV (9.8%), which passes the limit of 12% that was set beforehand, as do its trends."], "members": [{"member": "RhH3", "ωB97M-V": 0.56, "PBE0-D3(BJ)": 0.5, "r²SCAN-D4": 0.45, "B2GP-PLYP-D3(BJ)": 0.32, "CCSD(T)": 0.4}, {"member": "RhH2Cl", "note": "One start of RhH2Cl rearranged or fell apart, and ended 0.2 eV lower in the search's def2-SVP. The values are for the intact form.", "ωB97M-V": 2.44, "PBE0-D3(BJ)": 2.38, "r²SCAN-D4": 2.33, "B2GP-PLYP-D3(BJ)": 2.38, "CCSD(T)": 2.42}, {"member": "RhHCl2", "note": "The methods disagree on the spin of RhHCl2: the singlet is lower in B2GP-PLYP-D3(BJ), by up to 0.03 eV. The relaxed RhHCl2 is taken as the triplet in every method.", "ωB97M-V": 3.59, "PBE0-D3(BJ)": 3.34, "r²SCAN-D4": 3.19, "B2GP-PLYP-D3(BJ)": 3.56, "CCSD(T)": 3.54}, {"member": "RhCl3", "note": "The methods disagree on the spin of RhCl3: the triplet is lower in PBE0-D3(BJ) and r²SCAN-D4, by up to 0.24 eV. The relaxed RhCl3 is taken as the singlet in every method. The methods disagree on the spin of RhCl3: the quintet is lower in r²SCAN-D4, by up to 0.02 eV. The relaxed RhCl3 is taken as the singlet in every method. Its own record has more doubts.", "ωB97M-V": 4.24, "PBE0-D3(BJ)": 4.12, "r²SCAN-D4": 3.94, "B2GP-PLYP-D3(BJ)": 3.95, "CCSD(T)": 4.14}], "agreement": {"margin": 0.05, "all methods": {"on_each_member's_sign": {"agree": 4, "disagree": 0}, "on_each_pair's_order": {"agree": 6, "disagree": 0}}, "PBE0-D3(BJ) against ωB97M-V": {"on_each_member's_sign": {"agree": 4, "disagree": 0}, "on_each_pair's_order": {"agree": 6, "disagree": 0}, "mean_difference": -0.123, "mean_absolute_difference_as_percent_of_the_mean_size": 4.5, "mean_absolute_difference_in_changes_between_members_as_percent_of_their_mean_size": 5.2}, "r²SCAN-D4 against ωB97M-V": {"on_each_member's_sign": {"agree": 4, "disagree": 0}, "on_each_pair's_order": {"agree": 6, "disagree": 0}, "mean_difference": -0.23, "mean_absolute_difference_as_percent_of_the_mean_size": 8.5, "mean_absolute_difference_in_changes_between_members_as_percent_of_their_mean_size": 8.7}, "B2GP-PLYP-D3(BJ) against ωB97M-V": {"on_each_member's_sign": {"agree": 4, "disagree": 0}, "on_each_pair's_order": {"agree": 6, "disagree": 0}, "mean_difference": -0.155, "mean_absolute_difference_as_percent_of_the_mean_size": 5.7, "mean_absolute_difference_in_changes_between_members_as_percent_of_their_mean_size": 7.9}, "CCSD(T) against ωB97M-V": {"on_each_member's_sign": {"agree": 4, "disagree": 0}, "on_each_pair's_order": {"agree": 6, "disagree": 0}, "mean_difference": -0.0825, "mean_absolute_difference_as_percent_of_the_mean_size": 3.0, "mean_absolute_difference_in_changes_between_members_as_percent_of_their_mean_size": 3.9}}}, {"quantity": "the peak of the total cross section for ionisation by electrons, in Å²", "methods_and_checks": ["The binary-encounter-Bethe (BEB) model, on PySCF's Hartree–Fock orbitals with its threshold moved to DFT's ionisation energy, or on G₀W₀'s levels from ωB97X-D3(BJ). Both have core potentials beyond Ne. On 1 measured peak cross section of a transition metal's compound, BEB on Hartree–Fock's levels is off by 0.30 Å² (2.0%), but that is too few to judge."], "members": [{"member": "RhH3", "BEB on Hartree–Fock's levels": 7.76, "BEB on G₀W₀'s levels": 8.48}, {"member": "RhH2Cl", "note": "One start of RhH2Cl rearranged or fell apart, and ended 0.2 eV lower in the search's def2-SVP. The values are for the intact form.", "BEB on Hartree–Fock's levels": 9.73, "BEB on G₀W₀'s levels": 10.9}, {"member": "RhHCl2", "note": "The methods disagree on the spin of RhHCl2: the singlet is lower in B2GP-PLYP-D3(BJ), by up to 0.03 eV. The relaxed RhHCl2 is taken as the triplet in every method.", "BEB on Hartree–Fock's levels": 10.8, "BEB on G₀W₀'s levels": 12.8}, {"member": "RhCl3", "note": "The methods disagree on the spin of RhCl3: the triplet is lower in PBE0-D3(BJ) and r²SCAN-D4, by up to 0.24 eV. The relaxed RhCl3 is taken as the singlet in every method. The methods disagree on the spin of RhCl3: the quintet is lower in r²SCAN-D4, by up to 0.02 eV. The relaxed RhCl3 is taken as the singlet in every method.", "BEB on Hartree–Fock's levels": 13.8, "BEB on G₀W₀'s levels": 15.8}], "agreement": {"BEB on G₀W₀'s levels against BEB on Hartree–Fock's levels": {"on_each_member's_sign": {"agree": 4, "disagree": 0}, "on_each_pair's_order": {"agree": 6, "disagree": 0}, "mean_difference": 1.47, "mean_absolute_difference_as_percent_of_the_mean_size": 14.0, "mean_absolute_difference_in_changes_between_members_as_percent_of_their_mean_size": 24.3}}}, {"quantity": "the mean static electronic polarisability, in Å³", "methods_and_checks": ["ωB97M-V without its VV10 term, in PySCF, with all electrons in x2c-TZVPPall and diffuse functions. The polarisability is the electronic part alone, from the dipole in small static fields. The check that follows covers only the members that are marked as within it. On 16 measured polarisabilities (of hydrides, halides, three metallocenes and OsO4), ωB97M-V is off by a mean of 0.31 Å³ (3.6%), which passes the limit of 6% that was set beforehand, as do its trends."], "members": [{"member": "RhH3", "ωB97M-V": 5.37}, {"member": "RhH2Cl", "note": "One start of RhH2Cl rearranged or fell apart, and ended 0.2 eV lower in the search's def2-SVP. The values are for the intact form.", "ωB97M-V": 7.58}, {"member": "RhHCl2", "note": "The methods disagree on the spin of RhHCl2: the singlet is lower in B2GP-PLYP-D3(BJ), by up to 0.03 eV. The relaxed RhHCl2 is taken as the triplet in every method.", "ωB97M-V": 10.5}, {"member": "RhCl3", "note": "The methods disagree on the spin of RhCl3: the triplet is lower in PBE0-D3(BJ) and r²SCAN-D4, by up to 0.24 eV. The relaxed RhCl3 is taken as the singlet in every method. The methods disagree on the spin of RhCl3: the quintet is lower in r²SCAN-D4, by up to 0.02 eV. The relaxed RhCl3 is taken as the singlet in every method.", "ωB97M-V": 12.4}]}]}